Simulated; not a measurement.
{"formula": "TcBr4", "space_group": "Pbca", "property": "band gap and magnetic moments under pressure", "method": {"name": "r²SCAN+rVV10, from cells of slightly less and more volume with the shape and atoms relaxed, at 0 K", "program": "dft", "known_error": "In our tests of r²SCAN on nine mostly stiff crystals without moments, the gap's dE/d ln V was on average 1.0 eV from the measured one and its dE/dP 7 meV per GPa, though a soft crystal's error per GPa can be many times that, and those tests say nothing of a magnet's slopes."}, "notes": ["Its molecules, chains or layers are only weakly bound to one another, so the modulus, and any slope per GPa, is rough.", "The remaining notes are on the crystal's structure and ground state.", "Without a U, the gap in r²SCAN+rVV10 of a compound with moments on an open d shell can be several times too narrow.", "r²SCAN+rVV10 can choose the wrong magnetic order, or give one to a crystal that really has none."], "values": {"gap_slope_with_pressure_meV_per_GPa": -85.7, "gap_slope_with_log_volume_eV": 1.3, "least_direct_gap_slope_with_log_volume_eV": 1.3, "log_moment_slope_with_log_volume": 0.14, "hydrostatic_bulk_modulus_GPa": 15.2}, "structure": {"cell": {"a": 6.346, "b": 12.217, "c": 14.816}, "sites": [["Tc", "8c", 0.0947, 0.1295, 0.1787], ["Br", "8c", 0.0567, 0.7496, 0.9315], ["Br", "8c", 0.0776, 0.7466, 0.1915], ["Br", "8c", 0.2329, 0.5122, 0.309], ["Br", "8c", 0.2461, 0.0081, 0.0687]], "relaxed_in": "r²SCAN+rVV10", "starting_structure": "a measured one from the Crystallography Open Database"}, "ground_state": {"method": "r²SCAN+rVV10", "program": "dft", "energy_above_hull_meV_per_atom": 0, "band_gap_eV": 1.43, "magnetic_order": "antiferromagnetic"}, "notes_on_the_results": {"notes": ["With 2% less and more volume (steps of 0.02 in ln V), and the shape and atoms relaxed, in the same magnetic order, the pressure changes by +0.33 and −0.28 GPa, which is a bulk modulus of 15.2 GPa. Each 1% of volume changes a by 0.16%, b by 0.46% and c by 0.38%.", "The r²SCAN+rVV10 gap changes by −27 meV when squeezed and by +25 meV when stretched, so dE/d ln V is 1.30 eV and dE/dP is −85.7 meV per GPa.", "The least direct gap changes by −27 meV when squeezed and by +25 meV when stretched, so its dE/d ln V is 1.30 eV and its dE/dP is −85.4 meV per GPa.", "The integral of the spin density's size, which is 0.62 μB per atom, changes by −0.29% when squeezed and by +0.27% when stretched, so d ln m/d ln V is 0.14."]}, "run_times": {"this_property": ["r²SCAN+rVV10 relaxation in a fixed cell, 6 runs (80 atoms, 3×3×3 k-mesh, spin-polarised): from 3.0 min (1 step) to 10 min (3 steps) on 16 vCPUs, summing to 37 min.", "r²SCAN+rVV10 single point with band energies, 3 runs (80 atoms, 3×3×3 k-mesh, bands at 11 k-points, spin-polarised): 2.4 to 4.5 min each on 16 vCPUs, summing to 11 min.", "Together these used 13 vCPU-hours."]}}